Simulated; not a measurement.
{"formula": "Ba8PtAs2", "space_group": "C2/m", "property": "magnetic ground state among collinear orders", "method": {"name": "r²SCAN", "program": "dft", "known_error": "On metals with no moment on V to Ni or in an f shell in our tests, it told rightly whether a magnet has a net moment or is an antiferromagnet in 4 of 7, gave moments to 7 of 18 that have no magnetic order, and made weak magnets' moments several times too large. Its competing phases and elements may have used any of our builds. Put on one zero, their energies agreed within 0.13 meV per atom in nine of ten, but about one magnetic run in fifty ended in another state."}, "notes": ["The moments are spins alone, and a site's is that within a sphere whose radius is about 0.4 of its atom's shortest bond.", "A label such as Ba2 counts that element's sites, in the structure's order.", "The values with spin–orbit coupling rest on a further run, with no atom moved and the spins started along c. All the others leave it out.", "The polarisation is averaged over about 0.1 eV.", "r²SCAN can give a metal moments that are too large, or that the real one lacks, and can choose the wrong order."], "caution": "Some of these results are doubtful; see the notes after them.", "structure": {"cell": {"a": 13.892, "b": 9.972, "c": 8.122, "beta": 108.05}, "sites": [["Ba", "4i", 0.1344, 0, 0.7484], ["Ba", "4i", 0.4338, 0, 0.2611], ["Ba", "8j", 0.1495, 0.2091, 0.2447], ["Pt", "2a", 0, 0, 0], ["As", "4i", 0.3048, 0, 0.5323]], "relaxed_in": "r²SCAN", "starting_structure": "a calculated one from the Alexandria database"}, "values": {"magnetic_order": "ferromagnetic", "kind_of_order_is_decided_in_this_method": false, "net_moment_μB_per_formula_unit": 1.38, "magnetisation_T": 0.03, "site_moments_μB": {"Ba2": 0.05}, "spin_polarisation_at_fermi_level_percent": 20, "with_spin_orbit": {"net_spin_moment_μB_per_formula_unit": 1.21}, "without_it_on_the_same_k_points": {"net_spin_moment_μB_per_formula_unit": 1.25}, "list_of_orders": [{"order": "parallel spins", "energy_meV_per_magnetic_atom": 0}, {"order": "parallel spins with another filling of the orbitals", "energy_meV_per_magnetic_atom": 6.4}, {"order": "no moments", "energy_meV_per_magnetic_atom": 47}]}, "ground_state": {"method": "r²SCAN", "program": "dft", "energy_above_hull_meV_per_atom": 77}, "notes_on_the_results": {"notes": ["A rougher run with slight opposed spins ended close enough in energy to parallel spins that those may not be the lowest, so the kind of order isn't decided.", "By their coarse meshes of k-points, the list's energies can be several meV off.", "This is the lowest state found from seven collinear starts. The list's distances and energies, per magnetic atom, are from rougher runs with fewer k-points, on the structure relaxed from parallel spins. With the two compared states relaxed and with the full k-points, the best other state lies 42 meV per magnetic atom higher. Most of the moment lies outside the spheres of the atoms that count as magnetic, so these energies aren't couplings between those atoms' spins. The list leaves out further states, from +9.9 up. One rougher run, whose opposed spins are slight within the atomic spheres, ended 11.0 meV per magnetic atom above parallel spins, and isn't counted among the other states. So parallel spins may lead by less or not at all. The atoms that count as magnetic here are half of the Ba."]}}